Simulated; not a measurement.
{"formula": "Hf2CoIr2CuGa2", "space_group": "P-4m2", "property": "plasma frequency and Fermi velocity", "method": {"name": "r²SCAN", "program": "The DFT code and BoltzTraP2 26.3.1", "known_error": "In our tests on 28 metals, its plasma frequencies missed the measured ones by 13% in the median and were mostly too high, most of all in the magnets Fe and FeSn, at 1.7 and 2.6 times the measured."}, "notes": ["BoltzTraP2 interpolated the bands from 100 irreducible k-points. The sums over the Fermi surface are at 300 K, without spin–orbit coupling. The plasma frequency is Drude's, unscreened. All electrons are taken to have one mean free path λ, which isn't calculated. Correlations that make electrons heavier are left out.", "These are the figures of the magnetic order that is given, and can change much with that order.", "The remaining notes are on the crystal's structure and ground state.", "r²SCAN puts the magnetic metals Cr, Fe and Co too low in energy beside many of their compounds, so one that has been made can seem unstable, most of all where that element is among its competing phases.", "r²SCAN can give a metal moments that are too large, or that the real one lacks, and can choose the wrong order."], "structure": {"cell": {"a": 4.396, "c": 6.245}, "sites": [["Hf", "2g", 0, 0.5, 0.2478], ["Co", "1a", 0, 0, 0], ["Ir", "1b", 0.5, 0.5, 0], ["Ir", "1d", 0, 0, 0.5], ["Cu", "1c", 0.5, 0.5, 0.5], ["Ga", "2g", 0, 0.5, 0.7531]], "relaxed_in": "r²SCAN", "starting_structure": "a calculated one from the Open Quantum Materials Database"}, "values": {"plasma_frequency_eV": 3.93, "rms_fermi_velocity_1e5_m_per_s": 4.71, "resistivity_times_mean_free_path_1e-16_ohm_m2": 15.3, "lowest_plasma_frequency_eV": 3.92, "highest_plasma_frequency_eV": 3.93, "resistivity_times_mean_free_path_along_best_axis_1e-16_ohm_m2": 15.3, "resistivity_times_mean_free_path_along_worst_axis_1e-16_ohm_m2": 15.4}, "ground_state": {"method": "r²SCAN", "program": "dft", "energy_above_hull_meV_per_atom": 61, "magnetic_order": "antiferromagnetic"}, "notes_on_the_results": {"notes": ["The plasma frequency is 3.92 eV in the ab plane and 3.93 along c, with a root mean square of 3.93. On their own k-mesh, these sums have 0.40 states per eV and atom at the Fermi level.", "The resistivity times λ is 15.3 × 10⁻¹⁶ Ω m² in the ab plane and 15.4 along c, with a harmonic mean of 15.3."]}, "run_times": {"this_property": ["r²SCAN single point with band energies, 3 runs (16 atoms, 360 k-points, spin-polarised): from 47 s (bands at 45 k-points) to 2.6 min (bands at 320 k-points) on 16 vCPUs (AMD EPYC), summing to 4.5 min.", "BoltzTraP2, band interpolation and Boltzmann transport, 2 runs (16 atoms, 12 bands): 7 s (100 irreducible k-points) and 8 s (45 irreducible k-points) on 4 vCPUs (AMD EPYC).", "Together these used 74 vCPU-minutes."]}}